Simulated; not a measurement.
{"formula": "Ni(O2)Cl", "space_group": "P-1", "property": "orbital make-up of the electronic states", "method": {"name": "r²SCAN+U+rVV10 (U = 2.4 eV on Ni), with Löwdin's projections of the states", "program": "our DFT code", "known_error": "In our tests on eleven compounds of Cr to Ni, VASP's U, which acts on other orbitals than our DFT code's, gave the d states 1 to 9 points more of the valence edge, in one made the lowest empty state another band's, and moved the d states' centre up by up to 0.4 eV and the anion's p down by up to 0.6 in the five where those were compared, while another choice of orbitals often changes a share by 10 to 60% of itself."}, "notes": ["Our DFT code projects the states on free atoms' orbitals, made orthogonal by Löwdin's method, and our own script averages over energy, so counts and shares are approximate.", "A shell's centre is the mean energy of the middle 80% of its filled states, over all its element's atoms, and its marks are the means around their 10% and 90% points. Its count includes its share of the bonds, so a formally empty shell has one too.", "What a shell has below the lowest energy that is counted, as in the 2s bands of N, O and F, is left out, so its count can be short.", "Energies are from the Fermi level, and states are counted down to −12 eV. A shell may have gaps between its marks, so its centre is a mean and needn't be a level. Weight in a distant band can pull a mark far out, and the centre too.", "The U lowers the filled states of the shell that it acts on and raises the empty ones, so these figures depend on its size.", "Densities of states are of both spins, and are converged to about 5%, except beside narrow peaks and in dips. Those at the Fermi level are averaged over about 0.1 eV, so beside a steep edge they take in its tail.", "The rest of the states lies in shells that aren't named, such as most elements' outer s, or in no orbital, as between the atoms. Most metals' empty p shells aren't projected on, so their neighbours' counts and shares take in part of that weight.", "The remaining notes are on the crystal's structure and ground state.", "r²SCAN+U+rVV10 can choose the wrong magnetic order, or give one to a crystal that really has none."], "caution": "The crystal's structure or ground state is in some doubt; see the notes after the results.", "values": {"filled_shells": {"Ni 3d": {"electrons_per_atom": 8.2, "centre_eV": -4.16, "lower_mark_eV": -6.5, "upper_mark_eV": -2.5}, "Cl 3p": {"electrons_per_atom": 5.5, "centre_eV": -3.7, "lower_mark_eV": -5.7, "upper_mark_eV": -2.2}, "O 2p": {"electrons_per_atom": 4.2, "centre_eV": -5.32, "lower_mark_eV": -8.6, "upper_mark_eV": -1.1}}, "states_at_the_fermi_level_per_eV_per_atom": 0.36, "mean_states_per_eV_per_atom_in_ranges_from_the_fermi_level": {"−1.5 to 0 eV": 0.26, "−0.3 to 0 eV": 0.2, "0 to 0.3 eV": 0.41, "0 to 1.5 eV": 0.17}, "shares_at_the_fermi_level_percent": {"O 2p": 83, "Ni 3d": 9, "Cl 3p": 6, "the rest": 2}, "states_at_the_fermi_level_per_eV_per_atom_of_its_element": {"Ni 3d": 0.13, "Cl 3p": 0.085, "O 2p": 0.59}}, "structure": {"cell": {"a": 3.662, "b": 6.003, "c": 5.896, "alpha": 116.78, "beta": 98.38, "gamma": 91.62}, "sites": [["Ni", "2i", 0.22, 0.0029, 0.2531], ["Cl", "2i", 0.2119, 0.7585, 0.4772], ["O", "2i", 0.2117, 0.1813, 0.0363], ["O", "2i", 0.4771, 0.745, 1.0072]], "relaxed_in": "r²SCAN+U+rVV10 (U = 2.4 eV on Ni)", "starting_structure": "a calculated one from the Alexandria database"}, "ground_state": {"method": "r²SCAN+U+rVV10", "program": "our DFT code", "energy_above_hull_meV_per_atom": 159, "magnetic_order": "ferromagnetic", "kind_of_order_is_decided_in_this_method": false}, "notes_on_the_results": {"notes": ["Within 1.5 eV of the Fermi level the density of states, per eV and atom and averaged over about 0.1 eV, is highest (0.49) at +0.10 eV. It stays above half of that from −0.13 to +0.28 eV. Within 1.5 eV of the Fermi level it is lowest (0.000) at +1.40 eV.", "The remaining notes are on the crystal's structure and ground state.", "The magnetic order is undecided, since the lowest states are too close to rank with confidence.", "The electrons with a U may settle in several states, and this is the lowest that a search found in this cell.", "The crystal's O₂ or O₃ groups have unpaired electrons, which r²SCAN+U+rVV10 spreads into a band. The superoxides of K, Rb and Cs are really insulators (Kováčik et al., 2012, arXiv:1206.1423), and this crystal may well be one too."]}, "run_times": {"this_property": ["Our DFT code, r²SCAN+U+rVV10 single point with density of states (8 atoms, 490 k-points, 3,042-point k-mesh for the density of states, spin-polarised): 67 s on 16 vCPUs (AMD EPYC)."]}}